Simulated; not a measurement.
{"formula": "Y8NiAg2", "space_group": "C2/m", "property": "Bader charges", "method": {"name": "r²SCAN, with Bader's analysis of the density", "program": "our DFT code", "known_error": "In our tests on over 100 crystals, our DFT code's and VASP's mean charges of an element differed by 0.01 e in the median, and by about 0.3 e at most, in perchlorates, where our DFT code's match a calculation with all the electrons."}, "notes": ["Sites are numbered by element in the order of the structure's list, and are given only where an element's atoms differ by 0.05 e or more.", "A Bader charge is not an oxidation state: in a salt it's usually smaller, and in an alloy it also counts how the atoms share the space.", "Our own script averages the atoms' charges, and gives any maximum of the density on a bond between two like atoms of a non-metal or metalloid to those atoms.", "Electrons between the atoms, as in an electride, count as an atom's unless the density has a maximum there.", "The remaining notes are on the crystal's structure and ground state.", "r²SCAN can give a metal moments that are too large, or that the real one lacks, and can choose the wrong order."], "values": {"mean_charges_e": {"Y": 1.06, "Ni": -3.03, "Ag": -2.73}, "charges_of_unlike_sites_e": {"Y1": 0.82, "Y2": 1.26, "Y3": 1.11, "Y4": 1.06}, "mean_basin_volumes_Å3": {"Y": 22.2, "Ni": 39.3, "Ag": 40.5}}, "structure": {"cell": {"a": 17.567, "b": 5.224, "c": 6.8, "beta": 107.06}, "sites": [["Y", "4i", 0.0887, 0, 0.4349], ["Y", "4i", 0.1602, 0, 0.9705], ["Y", "4i", 0.2993, 0, 0.6857], ["Y", "4i", 0.4711, 0, 0.2098], ["Ni", "2a", 0, 0, 0], ["Ag", "4i", 0.3152, 0, 0.2771]], "relaxed_in": "r²SCAN", "starting_structure": "a calculated one from the Alexandria database"}, "ground_state": {"method": "r²SCAN", "program": "our DFT code", "energy_above_hull_meV_per_atom": 54, "magnetic_order": "antiferromagnetic"}, "run_times": {"this_property": ["Our DFT code, r²SCAN single point with Bader charges, 2 runs (22 atoms, 160 k-points, spin-polarised): 4.0 to 9.6 min each on 16 vCPUs (AMD EPYC)."]}}